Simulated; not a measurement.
{"formula": "Sc8CTe3S3", "space_group": "R-3m", "property": "plasma frequency and Fermi velocity", "method": {"name": "r²SCAN", "program": "The DFT code and BoltzTraP2 26.3.1", "known_error": "In our tests on 28 metals, its plasma frequencies missed the measured ones by 13% in the median and were mostly too high, most of all in the magnets Fe and FeSn, at 1.7 and 2.6 times the measured."}, "notes": ["BoltzTraP2 interpolated the bands from 489 irreducible k-points. The sums over the Fermi surface are at 300 K, without spin–orbit coupling. The plasma frequency is Drude's, unscreened. All electrons are taken to have one mean free path λ, which isn't calculated. Correlations that make electrons heavier are left out."], "values": {"plasma_frequency_eV": 2.37, "rms_fermi_velocity_1e5_m_per_s": 3.29, "resistivity_times_mean_free_path_1e-16_ohm_m2": 30.6, "lowest_plasma_frequency_eV": 1.44, "highest_plasma_frequency_eV": 2.71, "resistivity_times_mean_free_path_along_best_axis_1e-16_ohm_m2": 23.7, "resistivity_times_mean_free_path_along_worst_axis_1e-16_ohm_m2": 73.6}, "structure": {"cell": {"a": 7.544, "c": 19.859}, "sites": [["Sc", "6c", 0, 0, 0.269], ["Sc", "18h", 0.1478, 0.8522, 0.0619], ["C", "3a", 0, 0, 0], ["Te", "9d", 0.5, 0, 0.5], ["S", "9e", 0.5, 0, 0]], "relaxed_in": "r²SCAN", "starting_structure": "a calculated one from the Alexandria database"}, "ground_state": {"method": "r²SCAN", "program": "dft", "energy_above_hull_meV_per_atom": 84, "magnetic_order": "none"}, "notes_on_the_results": {"notes": ["The plasma frequency is 2.71 eV in the ab plane and 1.44 along c, with a root mean square of 2.37. On their own k-mesh, these sums have 0.43 states per eV and atom at the Fermi level.", "The resistivity times λ is 23.7 × 10⁻¹⁶ Ω m² in the ab plane and 73.6 along c, with a harmonic mean of 30.6."]}, "run_times": {"this_property": ["r²SCAN single point with band energies, 7 runs (15 atoms, 162 k-points): from 6 s (bands at 32 k-points) to 48 s (bands at 320 k-points) on 16 vCPUs, summing to 2.9 min.", "BoltzTraP2, band interpolation and Boltzmann transport, 4 runs (15 atoms, 6 bands): from 4 s (32 irreducible k-points) to 6 s (489 irreducible k-points) on 4 vCPUs (AMD EPYC), summing to 18 s.", "Together these used 48 vCPU-minutes."]}}